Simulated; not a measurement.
{"formula": "Ba3ZnIrO6", "space_group": "C2/c", "property": "electric field gradients and quadrupole couplings", "method": {"name": "r²SCAN", "program": "dft", "known_error": "These runs use the DFT code's usual PAW data, as the ground state did."}, "notes": ["The gradients are for atoms at rest. Vzz is the tensor's principal value of largest size. A coupling is the size of eQVzz/h, for the isotope's tabulated quadrupole moment Q (Stone, IAEA, INDC(NDS)-0833, 2021). A site's number counts its element's sites in the structure's order.", "Spin–orbit coupling is left out, which can move the gradients at and beside Ir. In our tests it moved some heavy elements' by next to nothing, and Bi's in Bi₂Se₃ by over half.", "The gradients are those of the magnetic state, whose order, uneven filling of the orbitals or slight distortion can give a site a gradient or an asymmetry that the structure's symmetry forbids. Where it makes a site's atoms differ, the largest is given. An NQR line leaves out the hyperfine field of that order, which would split it.", "The gradient at Ir depends on how its open d shell is filled, which spin–orbit coupling, left out here, can change. In our tests on four salts of Fe with nearly degenerate d orbitals, the splittings were mostly 1.6 to 3 times too large.", "The remaining notes are on the crystal's structure and ground state.", "The magnetic orders were compared without spin–orbit coupling, which is strong on Ir, and can change which is lowest.", "r²SCAN can choose the wrong magnetic order, or give one to a crystal that really has none."], "caution": "Some of these results are doubtful; see the notes after them.", "structure": {"cell": {"a": 9.39, "b": 10.051, "c": 7.258, "beta": 93.29}, "sites": [["Ba", "4e", 0, 0.1159, 0.25], ["Ba", "8f", 0.1812, 0.4338, 0.3951], ["Zn", "4e", 0, 0.7593, 0.25], ["Ir", "4c", 0.25, 0.25, 0], ["O", "8f", 0.0725, 0.3458, 0.0619], ["O", "8f", 0.1213, 0.0985, 0.9094], ["O", "8f", 0.2012, 0.3141, 0.7306]], "relaxed_in": "r²SCAN", "starting_structure": "a guess, made by putting other elements into another crystal's structure, and relaxing or resizing it with learned potentials"}, "values": {"sites": {"Ba1": {"Vzz_1e21_V_per_m2": 15.1, "asymmetry": 0.06, "isotope": "137Ba", "quadrupole_coupling_size_MHz": 86.0, "highest_NQR_line_MHz": 43.0}, "Ba2": {"Vzz_1e21_V_per_m2": 10.1, "asymmetry": 0.89, "isotope": "137Ba", "quadrupole_coupling_size_MHz": 57.7, "highest_NQR_line_MHz": 32.5}, "Zn": {"Vzz_1e21_V_per_m2": -7.75, "asymmetry": 0.85, "isotope": "67Zn", "quadrupole_coupling_size_MHz": 22.8, "highest_NQR_line_MHz": 6.19}, "Ir": {"Vzz_1e21_V_per_m2": 23.6, "asymmetry": 0.97, "isotope": "191Ir", "quadrupole_coupling_size_MHz": 466, "highest_NQR_line_MHz": 267}, "O1": {"Vzz_1e21_V_per_m2": 7.18, "asymmetry": 0.87, "isotope": "17O", "quadrupole_coupling_size_MHz": 4.44, "highest_NQR_line_MHz": 1.2}, "O2": {"Vzz_1e21_V_per_m2": 6.92, "asymmetry": 0.59, "isotope": "17O", "quadrupole_coupling_size_MHz": 4.29, "highest_NQR_line_MHz": 1.21}, "O3": {"Vzz_1e21_V_per_m2": 7.37, "asymmetry": 0.95, "isotope": "17O", "quadrupole_coupling_size_MHz": 4.56, "highest_NQR_line_MHz": 1.22}}}, "ground_state": {"method": "r²SCAN", "program": "dft", "energy_above_hull_meV_per_atom": 0, "magnetic_order": "ferromagnetic", "kind_of_order_is_decided_in_this_method": false}, "notes_on_the_results": {"notes": ["By Löwdin's projections in the DFT code, Ir's d orbitals hold 7.06 electrons, and dxy + dx²−y² − (dxz + dyz)/2 − dz² is +0.35, with z along the axis of Vzz. These counts move charge from anions to cations, so they compare only between sites with like neighbours, and to about 0.03 electron. A positive imbalance makes Vzz more positive, but uneven p orbitals, which aren't counted, often outweigh it.", "The gradient at Ir is less sure than the known error says.", "Where the asymmetry is near 1, Vzz's sign and axis say little.", "The remaining notes are on the crystal's structure and ground state.", "The crystal's relaxation began in space group R-3c with 22 atoms in the primitive cell, and didn't keep that symmetry.", "The magnetic order is undecided, since the lowest states are too close to rank with confidence.", "Without a U, the gap in r²SCAN of a compound with moments on an open d shell can be several times too narrow.", "We don't give the band gap with spin–orbit coupling, which is in doubt."]}, "run_times": {"this_property": ["r²SCAN single point with electric field gradients (22 atoms, 128 k-points, spin-polarised): 5.3 min on 4 vCPUs (Intel Xeon).", "r²SCAN single point (22 atoms, 128 k-points, spin-polarised): 59 s on 16 vCPUs (AMD EPYC).", "Together these used 37 vCPU-minutes."]}}